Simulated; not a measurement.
{"reaction": "[Zr(OH)₄(H₂O)₂] + Br⁻ + H⁺ ⇌ [ZrBr(OH)₃(H₂O)₂] + H₂O", "what": "Exchange of hydroxide, oxide or water for Br⁻, and a proton, to give Zr(IV) with 1 × bromide, at a net charge of 0", "ligand": {"name": "bromide", "as_a_neutral_molecule": "HBr", "SMILES_without_its_movable_protons,_and_with_its_donors_numbered": "[Br-:1]"}, "about": "An equilibrium in water at 25 °C and infinite dilution, of the sort that decides what wet etches, cleans and polishes dissolve and keep in solution. A complex here has one central atom, and is given in its lowest form found, with whatever number of bound waters that has. Ions and ligands are crossed to fill series, so many of these species would really precipitate, polymerise or react further, or form too slowly to be seen, and none of that is considered.", "series": ["Exchange of hydroxide, oxide or water for Br⁻, and a proton, to give M(IV) with 1 × bromide, at a net charge of 0", "Exchange of hydroxide, oxide or water for L, with a charge of −1, and a proton, to give Zr(IV) with 1 × L, at a net charge of 0", "Exchange of hydroxide, oxide or water for Br⁻, and a proton, to give Zr(IV) with n × bromide, at a net charge of 0", "Exchange of hydroxide, oxide or water for Br⁻, and a proton, to give Zr(IV) with 1 × bromide, at a net charge of q"], "method": {"solvent": "There are two models of the water, both inside a continuum. The fuller one gives each solute 12 explicit outer waters, beyond any that are bound to its centre. The other has no outer waters. The continuum has no hydrogen bonds, and hydrates small or highly charged ions too weakly, so without outer waters a reaction that neutralises charge is often too favourable by many powers of ten.", "structures": "The learned potential OrbMol-v2, with a cheap continuum and corrections from DFT, searched the number of bound waters, the donors, the protons' places, the shape and the conformation. The lowest forms were then relaxed in B3LYP-D4 by PySCF, in C-PCM water with SMD's radii, with def2-SVP on H to F, def2-TZVP on heavier atoms (less the main groups' f functions), and diffuse functions on N, chalcogens and halogens. They were ranked by their free energy in ωB97M-V, the main method, less 8 kJ/mol for each bound water, which is our estimate of its gain from outer waters. The lowest was given outer waters, as were any close second and any likely form with one or two more bound waters, which may last only among outer ones. The lowest of those was then taken, by that method and the potential's vibrations, or by DFT's own where those were in doubt. It's used in every method. The model with no outer waters uses the form from which that cluster was begun, which needn't be its own lowest. Except under its clusters, a species is described below as it is with no outer waters.", "outer_waters": "The learned potential searched about 250 arrangements of the outer waters on that form, and B3LYP-D4 relaxed the whole of the likeliest cluster in which the solute keeps its protons and ligands. Its vibrations are from one-sided differences of DFT's forces, less the potential's estimate of their anharmonic error. A solute X has the chemical potential of X(H₂O)₁₂, less that of (H₂O)₁₂ at a twelfth of the liquid's concentration. One minimum so stands for the liquid's many arrangements. Bound waters may come off as it relaxes, which leaves more than 12 outer ones, and those further ones are subtracted at water's own chemical potential. The solute's conformation isn't searched again among the waters, so it may keep an inner hydrogen bond that they would really open. A free ligand, or an ion with only water's ligands, usually has the mean of two or three independent searches. Any CCSD(T) value with outer waters is ωB97M-V's, plus what CCSD(T) changes in the reaction without them, in which each proton is for this counted as H₃O⁺ less H₂O. There is none if a species has another form among the waters.", "free_energies": "All methods share the terms for nuclear motion: a rigid rotor with B3LYP-D4's unscaled harmonic vibrations, from differences of its forces, with Grimme's free-rotor entropy for modes under about 100 cm⁻¹. Small imaginary wavenumbers, which waters' nearly free turns often give, count as real. The terms include the spin's multiplicity and the symmetry number, which for a complex and its clusters is that of its donors on the nearest ideal polyhedron, halved if it's chiral and its ligand isn't. A linear complex has the whole molecule's, if that is larger. Other forms, conformers and orbital degeneracy aren't counted. Solutes are at 1 mol/L, and water is the pure liquid.", "stand_ins": "So it searched again, with a closed-shell element standing in for the centre, for the outer waters of [Zr(OH)₄(H₂O)₂], and for the outer waters of [ZrBr(OH)₃(H₂O)₂]. DFT relaxed both results with the real element, and the second was taken if it was clearly lower or a new form.", "energies": "Final energies are single points by PySCF, in the def2-TZVPD basis with density fitting, in SMD's continuum of water at 25 °C, with SMD18's radii for Br and I and at least 2 Å for each metal. Elements past Kr have def2's scalar-relativistic core potentials, and there is no other relativity, no spin–orbit coupling and no counterpoise correction. The second continuum is C-PCM, with 1.2 times the van der Waals radii (1.32 Å for H, and at least 2.4 Å for metals) and no surface tensions. The values in a vacuum are on the same structures. There most ions with two or more negative charges don't bind their last electrons, which only the basis holds in. CCSD(T) is a composite estimate of its basis limit in a vacuum, with ωB97M-V's solvation energy added: Hartree–Fock in quadruple zeta, MP2's correlation extrapolated from triple and quadruple zeta (both by PySCF), and Psi4's DLPNO-CCSD(T) less its local MP2 in triple zeta, with its normal cut-offs, but for a tight one on pairs and looser ones on triples. The bases are jun-cc-pV(n+d)Z for H, B to F and Al to Cl, cc-pwCVnZ for the d block, and aug-cc-pwCVnZ less its highest diffuse shell for the heavier p block, with core potentials from Cu on. The d block's outer cores and the heavier p block's d shells are correlated, and other cores are frozen. On 14 small reactions of ours, the local approximation was 0.014 eV (0.6% of their mean size) from canonical CCSD(T) on average, and at most 0.04 eV (3%), and bound every complex a little too weakly. ", "water": "With outer waters, a water molecule's chemical potential is the step from (H₂O)₁₂ to (H₂O)₁₃, by the means of about 16 searches of each. Without them, it's that of one molecule in the continuum, at 55.34 mol/L.", "protons": "With outer waters, the proton's chemical potential is calculated, as the step from (H₂O)₁₂ to H⁺(H₂O)₁₂. Without them it isn't calculated: its hydration free energy is −1112.5 kJ/mol, which Tissandier and colleagues derived from measurements (as given by Kelly, Cramer and Truhlar, J. Phys. Chem. B 111, 408).", "properties": "Charges, spins and Wiberg's bond orders are of ωB97M-V's orbitals in SMD, in intrinsic atomic orbitals that are built on the free atoms' Hartree–Fock orbitals. The frontier levels are that calculation's too, where the lowest empty one is often a diffuse state, and the dipole is about the centre of mass.", "tests": "Of 464 species that were searched again with twice the starts, 13 came out over 14 kJ/mol lower with outer waters, which is 2.5 powers of ten in a constant, and 13 as much higher. The largest fall was 25 kJ/mol. Of 925 searches of outer waters on ions that had several, 1 ended over 25 kJ/mol above their middle one, or the lower of two. Such a stray is left out, but wouldn't be noticed in a complex with a ligand, which nearly always has only one. In 189 reactions with no outer waters, ωB97M-V/def2-QZVPPD was 2.9 kJ/mol from the main method on average (4.2% of their free energies' mean size). In 189 reactions with no outer waters, ωB97M-V by Psi4 was 0.9 kJ/mol from the main method on average (1.3% of their free energies' mean size).", "runs": "The runs below include those on rival forms, whose warnings needn't apply to the forms that are used."}, "results": [{"model": "with 12 outer waters", "equation": "[Zr(OH)₄(H₂O)₂] + Br⁻ + H⁺ ⇌ [ZrBr(OH)₃(H₂O)₂] + H₂O", "known_error": "We found too few measured constants of this sort to check it. As a rough guide, this is the check of our binding constants. Against 553 binding constants that were measured, or follow from measured constants, ωB97M-V's values with 12 outer waters were 2.5 powers of ten off on average (50% of their mean size), with a mean error of +1.8.", "scatter": "Independent searches of one solute's outer waters scatter by about 6 kJ/mol, which here is a standard deviation of about 1.3 in the value.", "log₁₀ K of exchange": {"ωB97M-V": 0.8, "PBE0-D3(BJ)": 0.7, "r²SCAN-D4": -1.0, "CCSD(T)": 2.3}, "agreement": "The 4 methods differ in sign, and span 3.3. They share the structures and the model of the water, whose errors aren't in that spread."}, {"model": "with no outer waters", "equation": "[Zr(OH)₄(H₂O)₂] + Br⁻ + H⁺ ⇌ [ZrBr(OH)₃(H₂O)₂] + H₂O", "known_error": "We found too few measured constants of this sort to check it. As a rough guide, this is the check of our binding constants. Against 553 binding constants that were measured, or follow from measured constants, ωB97M-V's values with no outer waters were 9.3 powers of ten off on average (185% of their mean size), with a mean error of +9.3.", "log₁₀ K of exchange": {"ωB97M-V": 5.8, "PBE0-D3(BJ)": 9.3, "r²SCAN-D4": 7.7, "LC-ωPBE-D3(BJ)": 9.4, "CCSD(T)": 9.0}, "agreement": "The 5 methods agree in sign, and span 3.6, or 62% of ωB97M-V's value. They share the structures and the model of the water, whose errors aren't in that spread.", "in_another_continuum": {"ωB97M-V in C-PCM": 2.9}}], "free_energy's_parts_kJ_per_mol": {"ωB97M-V energy in a vacuum": -1418.8, "ωB97M-V SMD solvation": 227.8, "the protons' cited hydration": 1112.5, "B3LYP-D4 nuclear motion, with spin and symmetry": 45.3, "total with no outer waters": -33.2, "ωB97M-V change to the model with outer waters": 28.5, "total with 12 outer waters": -4.7}, "species": [{"species": "[Zr(OH)₄(H₂O)₂]", "spin": "singlet", "coordination_number": 6, "shape": "distorted octahedral", "opposite_each_other": ["H₂O and OH", "H₂O and OH", "OH and OH"], "bonds_to_the_centre": [{"donor": "OH", "B3LYP-D4_lengths_Å": [2.015, 2.015, 2.033, 2.061], "ωB97M-V_bond_orders": [0.83, 0.83, 0.79, 0.7]}, {"donor": "H₂O", "B3LYP-D4_lengths_Å": [2.362, 2.386], "ωB97M-V_bond_orders": [0.27, 0.25]}], "ωB97M-V_charges_e": {"Zr": 1.71, "H₂O, on average": 0.15, "OH, on average": -0.51}, "most_positive_proton": {"on": "O", "ωB97M-V_charge_e": 0.434, "B3LYP-D4_bond_length_Å": 0.97}, "ωB97M-V_levels_eV": {"highest filled": -10.62, "lowest empty": 0.563}, "ωB97M-V_dipole_D": 12.21, "ωB97M-V_SMD_solvation_energy_kJ_per_mol": -176.8, "CCSD_T1_diagnostic": 0.0161, "B3LYP-D4_zero_point_energy_kJ_per_mol": 250.1, "symmetry_number": 2, "searched": {"relaxations by the learned potential": 264, "constitutions ranked by DFT": 14, "forms that DFT began to relax": 6}, "other_forms": [{"form": "[Zr(OH)₄(H₂O)]", "spin": "singlet", "shape": "trigonal bipyramidal", "donors": {"OH": 4, "H₂O": 1}, "free_energy_above_it_with_no_outer_waters_kJ_per_mol": {"ωB97M-V": 7.4, "PBE0-D3(BJ)": 0.7, "r²SCAN-D4": 7.3, "LC-ωPBE-D3(BJ)": 3.1}}, {"form": "[Zr(OH)₄(H₂O)₃]", "spin": "singlet", "shape": "capped octahedral", "donors": {"H₂O": 3, "OH": 4}, "free_energy_above_it_with_no_outer_waters_kJ_per_mol": {"ωB97M-V": 27.1, "PBE0-D3(BJ)": 32.0, "r²SCAN-D4": 24.3, "LC-ωPBE-D3(BJ)": 34.2}}], "its_clusters_with_outer_waters": [{"hydrogen_bonds_given_to_the_outer_waters": 7, "hydrogen_bonds_taken_from_them": 5, "ωB97M-V_charge_on_them_e": 0.01, "B3LYP-D4_bonds_to_the_centre_Å": {"OH": [2.018, 2.043, 2.054, 2.1], "H₂O": [2.294, 2.315]}, "ωB97M-V_chemical_potential_less_that_with_no_outer_waters_kJ_per_mol": -18.4}, {"hydrogen_bonds_given_to_the_outer_waters": 7, "hydrogen_bonds_taken_from_them": 4, "ωB97M-V_charge_on_them_e": 0.1, "B3LYP-D4_bonds_to_the_centre_Å": {"OH": [2.018, 2.028, 2.04, 2.074], "H₂O": [2.307, 2.366]}, "ωB97M-V_chemical_potential_less_that_with_no_outer_waters_kJ_per_mol": -4.7}, {"hydrogen_bonds_given_to_the_outer_waters": 8, "hydrogen_bonds_taken_from_them": 7, "ωB97M-V_charge_on_them_e": -0.05, "B3LYP-D4_bonds_to_the_centre_Å": {"OH": [2.003, 2.031, 2.077, 2.115], "H₂O": [2.304, 2.339]}, "ωB97M-V_chemical_potential_less_that_with_no_outer_waters_kJ_per_mol": -9.5}]}, {"species": "Br⁻", "spin": "singlet", "ωB97M-V_most_negative_donor's_charge_e": -1.0, "ωB97M-V_levels_eV": {"highest filled": -8.432, "lowest empty": 1.622}, "ωB97M-V_dipole_D": 0.0, "ωB97M-V_SMD_solvation_energy_kJ_per_mol": -253.0, "CCSD_T1_diagnostic": 0.0053, "B3LYP-D4_zero_point_energy_kJ_per_mol": 0.0, "symmetry_number": 1, "its_clusters_with_outer_waters": [{"hydrogen_bonds_given_to_the_outer_waters": 0, "hydrogen_bonds_taken_from_them": 4, "ωB97M-V_charge_on_them_e": -0.25, "ωB97M-V_chemical_potential_less_that_with_no_outer_waters_kJ_per_mol": -22.8}, {"hydrogen_bonds_given_to_the_outer_waters": 0, "hydrogen_bonds_taken_from_them": 5, "ωB97M-V_charge_on_them_e": -0.27, "ωB97M-V_chemical_potential_less_that_with_no_outer_waters_kJ_per_mol": -19.4}, {"hydrogen_bonds_given_to_the_outer_waters": 0, "hydrogen_bonds_taken_from_them": 4, "ωB97M-V_charge_on_them_e": -0.24, "ωB97M-V_chemical_potential_less_that_with_no_outer_waters_kJ_per_mol": -23.0}]}, {"species": "[ZrBr(OH)₃(H₂O)₂]", "spin": "singlet", "coordination_number": 6, "shape": "distorted octahedral", "opposite_each_other": ["Br and OH", "H₂O and OH", "H₂O and OH"], "bonds_to_the_centre": [{"donor": "Br", "B3LYP-D4_lengths_Å": [2.758], "ωB97M-V_bond_orders": [0.57]}, {"donor": "OH", "B3LYP-D4_lengths_Å": [1.977, 1.985, 2.001], "ωB97M-V_bond_orders": [0.93, 0.9, 0.83]}, {"donor": "H₂O", "B3LYP-D4_lengths_Å": [2.341, 2.345], "ωB97M-V_bond_orders": [0.28, 0.28]}], "ωB97M-V_charges_e": {"Zr": 1.6, "Br": -0.61, "OH, on average": -0.44, "H₂O, on average": 0.16}, "most_positive_proton": {"on": "O", "ωB97M-V_charge_e": 0.439, "B3LYP-D4_bond_length_Å": 0.971}, "ωB97M-V_levels_eV": {"highest filled": -9.685, "lowest empty": 0.482}, "ωB97M-V_dipole_D": 13.89, "ωB97M-V_SMD_solvation_energy_kJ_per_mol": -171.2, "CCSD_T1_diagnostic": 0.0148, "B3LYP-D4_zero_point_energy_kJ_per_mol": 220.9, "symmetry_number": 1, "searched": {"relaxations by the learned potential": 132, "constitutions ranked by DFT": 9, "forms that DFT began to relax": 6}, "other_forms": [{"form": "[ZrBr(OH)₃(H₂O)₃]", "spin": "singlet", "shape": "pentagonal bipyramidal", "donors": {"Br": 1, "H₂O": 3, "OH": 3}, "free_energy_above_it_with_no_outer_waters_kJ_per_mol": {"ωB97M-V": 38.4, "PBE0-D3(BJ)": 42.5, "r²SCAN-D4": 35.4, "LC-ωPBE-D3(BJ)": 45.7}}, {"form": "[ZrBr(OH)₃(H₂O)]", "spin": "singlet", "shape": "trigonal bipyramidal", "donors": {"Br": 1, "OH": 3, "H₂O": 1}, "free_energy_above_it_with_no_outer_waters_kJ_per_mol": {"ωB97M-V": 27.6, "PBE0-D3(BJ)": 21.1, "r²SCAN-D4": 26.2, "LC-ωPBE-D3(BJ)": 25.0}}], "B3LYP-D4_harmonic_wavenumbers_cm⁻¹": "75i 80 91 104 122 134 136 156 159 167 173 181 190 216 220 228 262 290 307 327 346 395 503 517 565 583 622 1559 1573 3742 3744 3821 3824 3830 3839 3845", "B3LYP-D4_atoms_Å": "Zr 0.000 0.000 0.000; Br -0.885 2.597 -0.282; O 1.318 -1.491 -0.201; O 0.696 0.481 -2.187; O -1.654 -0.821 -0.728; O 1.928 1.224 0.518; O -0.435 -0.160 1.922; H -1.915 -1.064 -1.627; H 1.996 2.177 0.344; H 0.643 1.383 -2.544; H 2.070 -1.558 -0.807; H 0.003 0.069 2.753; H 1.537 0.112 -2.502; H 2.789 0.837 0.289", "its_clusters_with_outer_waters": [{"hydrogen_bonds_given_to_the_outer_waters": 6, "hydrogen_bonds_taken_from_them": 4, "ωB97M-V_charge_on_them_e": 0.17, "B3LYP-D4_bonds_to_the_centre_Å": {"Br": [2.818], "OH": [1.985, 2.005, 2.018], "H₂O": [2.293, 2.306]}, "ωB97M-V_chemical_potential_less_that_with_no_outer_waters_kJ_per_mol": -6.0}], "the_first_cluster's_B3LYP-D4_atoms_Å": "Zr 0.000 0.000 0.000; Br -0.779 2.685 0.359; O 0.859 -1.728 -0.592; O 1.189 0.915 -1.751; O -1.696 -0.213 -1.048; O 1.836 0.829 1.097; O -0.579 -0.684 1.771; H -2.375 0.453 -1.286; H 2.264 1.598 0.650; H 1.681 1.733 -1.499; H 1.329 -1.821 -1.434; H -0.071 -0.742 2.617; H 1.900 0.304 -2.085; H 2.581 0.198 1.300; O 0.852 -0.955 4.090; H 1.555 -1.588 3.808; H 1.324 -0.133 4.294; O -0.470 -5.119 1.764; H -0.819 -5.797 1.167; H -1.106 -4.357 1.692; O 3.905 -0.801 1.583; H 3.606 -1.469 2.254; H 4.676 -0.355 1.964; O 2.882 2.702 -0.581; H 3.726 2.368 -0.984; H 2.949 3.667 -0.531; O 3.276 -0.646 -2.489; H 3.332 -1.026 -3.379; H 3.556 -1.367 -1.861; O -2.120 -2.974 1.562; H -1.572 -2.160 1.678; H -2.390 -2.941 0.614; O 4.969 1.409 -1.715; H 4.428 0.673 -2.091; H 5.391 1.831 -2.479; O 4.128 -2.426 -0.639; H 4.134 -1.833 0.151; H 3.486 -3.117 -0.403; O -3.478 1.909 -1.492; H -2.819 2.440 -1.001; H -3.460 2.267 -2.393; O 1.771 -3.785 0.888; H 0.994 -4.335 1.149; H 1.389 -3.027 0.372; O -2.767 -2.688 -1.132; H -2.199 -3.237 -1.692; H -2.364 -1.778 -1.171; O 2.737 -2.677 3.100; H 3.212 -3.335 3.630; H 2.371 -3.162 2.301"}], "run_times": ["a search by a learned potential (OrbMol-v2, with a cheap continuum), with single points by B3LYP-D4 in C-PCM water in PySCF, 2 runs (3 to 21 atoms): 18 to 189 s each on 8 vCPUs (AMD EPYC).", "relaxation of the likeliest forms by B3LYP-D4 in C-PCM water, in PySCF, 2 runs (18 to 20 atoms): 296 to 499 s each on 8 vCPUs (AMD EPYC, Intel Xeon).", "a search by a learned potential (OrbMol-v2, with a cheap continuum), with single points and forces by B3LYP-D4 in C-PCM water in PySCF, 2 runs (20 to 21 atoms): 198 to 262 s each on 8 vCPUs (AMD EPYC, Intel Xeon).", "relaxation of the likeliest forms by B3LYP-D4 in C-PCM water, in PySCF (3 atoms): 17 s on 4 vCPUs (AMD EPYC).", "vibrations by B3LYP-D4 in C-PCM water, in PySCF, 3 runs (3 to 12 atoms): 5 to 307 s each on 4 vCPUs (AMD EPYC).", "def2-TZVPD single points in PySCF, in four functionals in SMD water, and in ωB97M-V also in C-PCM and a vacuum, 9 runs (1 to 18 atoms): 11 to 400 s each on 4 vCPUs (AMD EPYC, Intel Xeon).", "vibrations by B3LYP-D4 in C-PCM water, in PySCF, 4 runs (14 to 18 atoms): 212 to 288 s each on 16 vCPUs (AMD EPYC).", "a search for forms with more bound waters by a learned potential (OrbMol-v2, with a cheap continuum), with single points by B3LYP-D4 in C-PCM water in PySCF, 2 runs (20 to 21 atoms): 77 to 81 s each on 8 vCPUs (Intel Xeon).", "a search of outer waters by a learned potential (OrbMol-v2, with a cheap continuum), 7 runs (37 to 51 atoms): 426 to 985 s each on 32 vCPUs (AMD EPYC).", "relaxation with outer waters by B3LYP-D4 in C-PCM water, in PySCF, 11 runs (37 to 51 atoms): 309 to 1,060 s each on 16 vCPUs (AMD EPYC, Intel Xeon).", "a search of outer waters by a learned potential (OrbMol-v2, with a cheap continuum), with a closed-shell stand-in for the centre, 4 runs (50 to 51 atoms): 748 to 1,561 s each on 32 vCPUs (AMD EPYC, Intel Xeon).", "vibrations with outer waters by B3LYP-D4 in C-PCM water, in PySCF, 11 runs (37 to 51 atoms): 790 to 3,470 s each on 32 vCPUs (AMD EPYC, Intel Xeon).", "def2-TZVPD single points in PySCF, in three functionals in SMD water, 4 runs (50 to 51 atoms): 867 to 1,297 s each on 16 vCPUs (AMD EPYC, Intel Xeon).", "single point by B3LYP-D4 in C-PCM water, in PySCF (1 atoms): 13 s on 4 vCPUs (AMD EPYC).", "def2-TZVPD single points in PySCF, in three functionals in SMD water, 3 runs (37 atoms): 606 to 923 s each on 8 vCPUs (AMD EPYC)."]}